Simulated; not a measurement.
{"material": "Pn-3m SiC₂N₄(100), distorted by relaxation, on P-6m2 WC(10-10)", "what": "A dielectric film's permittivity, and the inverse capacitance of its ideal interface, calculated in r²SCAN+rVV10", "check_against_measurements": "The interface capacitance from this method failed its check against measurements, so it is only an ideal, abrupt interface's and shouldn't be taken for a real device's. On six measured capacitors it did worse than guessing, being about 60 m²/F too low for two of amorphous Al₂O₃, for which sapphire stood in, and from 7 too low to 9 too high for the others. The permittivities were far better than guessing, but also missed the bars that were set beforehand: the static one through a few crystals with soft modes, and the electronic one narrowly.", "cell": {"method": "Both lattices are from r²SCAN+rVV10 in VASP, and the electrode is strained to fit the film. This is the pair's smallest fit, whose faces needn't be those that would grow. The learned potential PET-MAD, with D3's dispersion, relaxed 32 placings and chose the endings and how the two lie. r²SCAN+rVV10 in our DFT code then relaxed the stack to 0.01 eV/Å, within any symmetry that it nearly had, and with the electrode's last 3 Å held where that potential left it. The DFT runs have no spin. It wasn't searched for unstable modes, and nothing tests whether the two would react.", "film": {"bulk_lattice_lengths_A": [6.639, 6.639, 6.639], "atoms": 56, "thickness_between_outer_atoms_A": 20.5, "plane_at_the_interface_before_relaxing": "1 N"}, "electrode": {"bulk_lattice_lengths_A": [2.905, 2.905, 2.833], "atoms": 40, "thickness_between_outer_atoms_A": 8.2, "plane_at_the_interface_before_relaxing": "5 C", "strain_in_the_plane": "+4.8% and +2.2%"}, "shortest_distance_across": "1.41 Å, from the electrode's C to the film's N"}, "warnings": ["Some of these results are doubtful; see the notes after them."], "with_frozen_ions": {"method": "r²SCAN+rVV10, with electrons and then holes drawn in by a charged sheet over the film. The ions are frozen.", "program": "our DFT code", "no_value": "The gate changed the filling of the film's own levels by more than our limit, which is 2% of the added carriers, with both electrons and holes. That says nothing of a real stack's leakage, since this functional's gaps are too narrow and the levels may belong to the film's cut faces."}, "bulk_crystal": {"method": "The dielectric response of the film's bulk crystal in r²SCAN+rVV10, along the film's normal, at 0 K and in a fixed cell", "program": "our DFT code", "known_error": "Against measurements, the electronic value was 5% too high on average (41 crystals). The static one was a median of 5% off (43), but up to 60% too high where a mode is soft, and over three times too high in rutile.", "why_null": "The crystal has an unstable mode at 0 K, and so no static permittivity.", "pressure_at_this_lattice_GPa": -0.1, "static_permittivity": null, "electronic_permittivity": 2.49}, "structure": {"about": "As relaxed above. The first 56 atoms are the film's.", "cell_in_the_plane_A": [[6.639, 0.0], [0.0, 6.639]], "symbols": "N C N Si N N C C N N Si N N C C N N Si N N C C N N Si N N C C N N Si N N C C N N Si N N C C N N Si N N C C N N Si N C N W C W C W C W C W C W C W C W C W C W C W C W C W C W C W C W C W C W C W C W C", "positions_A": "5.90 -0.09 35.87; 5.56 0.99 35.59; 5.27 2.20 35.22; 4.05 2.90 34.49; 2.56 2.25 34.16; 4.13 4.48 34.02; 1.63 1.76 33.58; 4.63 5.41 33.43; 0.71 1.24 33.01; 5.01 6.34 32.78; -0.62 0.84 32.07; 5.08 2.23 31.79; -0.05 6.85 30.59; 4.17 2.76 31.20; 0.89 6.17 30.24; 3.23 3.34 30.72; 1.84 5.56 29.82; 2.57 4.11 29.36; 1.41 3.10 28.67; 3.80 4.41 28.25; 0.98 2.19 28.01; 4.78 5.01 27.89; 0.48 1.32 27.36; 5.80 5.54 27.52; 0.04 -0.07 26.52; 5.75 0.35 25.17; 1.45 5.77 26.02; 5.05 1.23 24.72; 1.88 4.72 25.60; 4.39 2.10 24.21; 2.38 3.68 25.25; 2.94 2.89 23.86; 1.77 1.80 23.36; 3.22 4.03 22.64; 1.30 0.87 22.74; 4.05 4.86 22.36; 0.84 -0.08 22.18; 4.82 5.75 22.06; -0.37 -0.72 21.19; 5.98 0.32 19.88; 0.10 4.39 20.64; 4.95 0.85 19.50; 0.97 3.66 20.24; 3.94 1.34 19.09; 1.79 2.84 19.88; 2.88 2.55 18.63; 2.03 2.00 17.25; 3.74 3.96 18.30; 1.04 1.47 16.82; 4.37 4.75 17.65; 0.06 0.98 16.29; 4.94 5.63 17.04; -0.38 5.96 16.04; 0.94 5.01 16.67; 1.89 4.73 15.96; 2.91 4.38 15.39; 2.70 5.75 6.00; 3.36 1.10 6.65; 4.03 6.41 8.35; 2.04 0.43 9.17; 2.71 5.75 10.83; 3.36 1.10 11.62; 4.02 6.46 13.33; 2.08 0.41 13.88; 0.05 4.42 6.00; 0.71 6.41 6.65; 1.38 5.09 8.35; 6.02 5.75 9.18; 0.04 4.42 10.83; 0.70 6.41 11.66; 1.37 5.10 13.29; 6.03 5.74 14.20; 4.03 3.09 6.00; 4.69 5.08 6.65; 5.36 3.76 8.35; 3.37 4.42 9.18; 4.03 3.09 10.83; 4.69 5.09 11.68; 5.38 3.72 13.34; 3.33 4.42 14.04; 1.37 1.76 6.00; 2.04 3.76 6.65; 2.70 2.43 8.35; 0.71 3.10 9.17; 1.37 1.76 10.82; 2.04 3.75 11.63; 2.70 2.39 13.29; 0.69 3.11 13.85; 5.36 0.43 6.00; 6.02 2.43 6.65; 0.05 1.10 8.35; 4.69 1.77 9.17; 5.36 0.44 10.83; 6.03 2.42 11.62; 0.05 1.14 13.34; 4.69 1.79 13.86"}, "notes_on_the_results": {"warnings": ["In the film's middle, bonds have changed by 0.01 Å rms and the spacing by −17.6%. So it is no longer quite the named crystal."]}, "run_times": ["structure search with the learned potential PET-MAD and D3 (96 atoms): 356 s on 16 vCPUs (AMD EPYC).", "r²SCAN+rVV10 relaxation of the stack in our DFT code (96 atoms): 1,790 s on 16 vCPUs (AMD EPYC).", "r²SCAN+rVV10 gating of the stack with frozen ions in our DFT code, 2 runs (96 atoms): 303 to 309 s each on 16 vCPUs (AMD EPYC, Intel Xeon).", "r²SCAN+rVV10 dielectric response of the bulk crystal in our DFT code (14 atoms): 50 s on 16 vCPUs (AMD EPYC)."]}